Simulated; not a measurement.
{"formula": "C18H42O2OsP2", "space_group": "P-1", "property": "Mössbauer parameters", "of": {"nucleus": "189Os"}, "method": {"name": "r²SCAN+rVV10", "program": "dft", "known_error": "These runs use's own PAW data, which differ from the ground state's."}, "notes": ["The parameters are for atoms at rest. Velocities are for the γ ray of 36.2 keV. The coupling is eQVzz, for the ground level's tabulated quadrupole moment Q of +860 mb (Stone, IAEA, INDC(NDS)-0833, 2021).", "The isomer shift is against a source of ¹⁸⁹Ir, from the density at the nucleus by a straight line that is fitted to the measured shifts of 5 sites. So few sites, none of them in an alloy, make the known error itself unsure, and three of them are complex ions, which we calculated in salts of our own choice. We haven't compared this nucleus's calculated couplings with measured ones.", "Spin–orbit coupling is left out, which can move the gradients at and beside Os. In our tests it moved some heavy elements' by next to nothing, and Bi's in Bi₂Se₃ by over half.", "The remaining notes are on the crystal's structure and ground state.", "In a crystal of molecules, the gap in r²SCAN+rVV10 was typically 35 to 45% narrower than by G₀W₀ in our tests.", "With spin–orbit coupling a gap in r²SCAN+rVV10 is usually too narrow, so it needn't be nearer the real one than the gap without."], "structure": {"cell": {"a": 7.666, "b": 7.69, "c": 9.132, "alpha": 98.45, "beta": 91.36, "gamma": 100.7}, "sites": [["Os", "1a", 0, 0, 0], ["H", "2i", 0.0623, 0.4363, 0.4006], ["H", "2i", 0.0748, 0.7451, 0.4492], ["H", "2i", 0.0965, 0.0155, 0.641], ["H", "2i", 0.1337, 0.5781, 0.1802], ["H", "2i", 0.1219, 0.5758, 0.9292], ["H", "2i", 0.1572, 0.4351, 0.666], ["H", "2i", 0.1734, 0.1655, 0.4485], ["H", "2i", 0.2428, 0.4026, 0.1054], ["H", "2i", 0.267, 0.8995, 0.426], ["H", "2i", 0.2806, 0.1579, 0.2791], ["H", "2i", 0.2846, 0.712, 0.5108], ["H", "2i", 0.319, 0.407, 0.7948], ["H", "2i", 0.3354, 0.5549, 0.2645], ["H", "2i", 0.354, 0.3371, 0.4266], ["H", "2i", 0.3374, 0.8421, 0.0477], ["H", "2i", 0.374, 0.5678, 0.6754], ["H", "2i", 0.3602, 0.1083, 0.8231], ["H", "2i", 0.4106, 0.1371, 0.6386], ["H", "2i", 0.435, 0.6496, 0.0117], ["H", "2i", 0.4693, 0.956, 0.7131], ["H", "2i", 0.4798, 0.8178, 0.8992], ["C", "2i", 0.1128, 0.3558, 0.3079], ["C", "2i", 0.1882, 0.9235, 0.6524], ["C", "2i", 0.2105, 0.4803, 0.2081], ["C", "2i", 0.216, 0.6465, 0.8592], ["C", "2i", 0.2034, 0.8129, 0.5019], ["C", "2i", 0.2369, 0.2471, 0.3694], ["C", "2i", 0.2687, 0.5069, 0.7409], ["C", "2i", 0.3675, 0.038, 0.7113], ["C", "2i", 0.3762, 0.7463, 0.9601], ["P", "2i", 0.0803, 0.798, 0.7945], ["O", "2i", 0.0063, 0.1658, 0.8879]], "relaxed_in": "r²SCAN+rVV10", "starting_structure": "a measured one from the Crystallography Open Database"}, "values": {"sites": {"Os": {"isomer_shift_mm_per_s": -2.04, "quadrupole_coupling_mm_per_s": 35.71, "Vzz_1e21_V_per_m2": 50.1, "asymmetry": 0.8, "Vzz_axis": "at 90° to its shortest bond (to O)"}}}, "ground_state": {"method": "r²SCAN+rVV10", "program": "dft", "energy_above_hull_meV_per_atom": 116, "magnetic_order": "none"}, "notes_on_the_results": {"notes": ["By Löwdin's projections in the DFT code, Os's d orbitals hold 6.40 electrons, and dxy + dx²−y² − (dxz + dyz)/2 − dz² is −1.14, with z along the axis of Vzz. These counts move charge from anions to cations, so they compare only between sites with like neighbours, and to about 0.03 electron. A positive imbalance makes Vzz more positive, but uneven p orbitals, which aren't counted, often outweigh it."]}, "run_times": {"this_property": ["r²SCAN+rVV10 single point with electric field gradients (65 atoms, 80 k-points): 48 s on 4 vCPUs (Intel Xeon).", "r²SCAN+rVV10 single point (65 atoms, 80 k-points): 36 s on 16 vCPUs (AMD EPYC).", "Together these used 13 vCPU-minutes."]}}